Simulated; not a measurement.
{"formula": "ScFe4Al8", "space_group": "I4/mmm", "property": "magnetocrystalline anisotropy and orbital moments", "method": {"name": "r²SCAN with spin–orbit coupling, in the projected form, by second variation, summed by tetrahedra, without the spins' canting", "program": "dft", "known_error": "On 20 ferromagnetic metals in our tests, given their measured structures and orders, it had the measured easy direction for 16 and the anisotropy constant within a factor of two for 10, but another order can reverse its sign. r²SCAN has no unique form for spins that can tilt. On 60 random magnets with small cells, in the DFT code but with smearing, older PAW data and coarser k-meshes, the spin–orbit part in its multicollinear form, which we trust less, differed from the projected form's by a median of 21%, and had the other sign for 6."}, "notes": ["The anisotropy is for 0 K, and includes the dipolar energy. We haven't tested the orbital moments against measurements.", "An element's sites are numbered as they come in the structure.", "The remaining notes are on the crystal's structure and ground state.", "r²SCAN can give a metal moments that are too large, or that the real one lacks, and can choose the wrong order."], "structure": {"cell": {"a": 8.609, "c": 4.97}, "sites": [["Sc", "2a", 0, 0, 0], ["Fe", "8f", 0.25, 0.25, 0.25], ["Al", "8i", 0.3374, 0, 0], ["Al", "8j", 0.2815, 0.5, 0]], "relaxed_in": "r²SCAN", "starting_structure": "a calculated one from the Materials Project"}, "values": {"anisotropy_constant_MJ_per_m3": -0.19, "anisotropy_energy_meV_per_magnetic_atom": -0.054, "easy_plane_at_right_angles_to": "c", "direction_is_clear_of_the_k_point_error": true, "field_that_turns_it_out_of_the_plane_T": 1.1, "spin_magnetisation_T": 0.43, "orbital_moments_μB": {"spins along c": {"Sc": -0.012, "Fe": 0.047, "Al1": -0.002}, "spins along a": {"Sc": -0.008, "Fe": 0.045, "Al1": -0.001}}}, "ground_state": {"method": "r²SCAN", "program": "dft", "energy_above_hull_meV_per_atom": 0, "magnetic_order": "ferromagnetic"}, "notes_on_the_results": {"notes": ["Spin–orbit coupling is added to the collinear state by second variation. In r²SCAN the spin moments within atomic spheres are Sc −0.21, Fe 1.94, Al1 −0.03, Al2 −0.05 μB.", "The spins lie in the plane at right angles to c. Along c they cost 0.054 meV per magnetic atom more, so K = −0.189 MJ/m³, to within about 0.006 from the k-points and how they are summed.", "In meV per magnetic atom, the energy along a less that along c is made of −0.085 from spin–orbit coupling in second variation with smearing, −0.002 from removing the smearing and +0.032 from the dipolar fields between the atoms (without a sample's shape). Half the change in each element's spin–orbit energy is Sc +0.000, Fe −0.088, Al +0.004. That splits what two elements cause together equally between them, and would add up to the first part if second order were exact.", "Orbital moments are means over a site's atoms, projected on orthogonalised (Löwdin) atomic orbitals, in second variation, and positive where parallel to the atom's spin.", "As a magnet it has no easy axis, and so no magnetic hardness.", "The dipolar part is summed over the spin density of the run without spin–orbit coupling. It leaves out each atom's field on itself, taking an atom to be all the points that lie nearest to it.", "In its projected form, r²SCAN sees the spin density only along the direction that is being tested, so a tilt of the spins away from that direction has no exchange field. Symmetry lets the spins cant when they lie along some of these directions. The projected form leaves out the energy of that canting, which can exceed the whole anisotropy, and reverse its sign.", "The finest k-mesh has 2,880 points. The directions' energies are summed on it by tetrahedra, which have no smearing but converge more slowly with the k-mesh. The density, the spin and orbital moments and the elements' shares have a Gaussian smearing of 0.1 eV. The PAW data and the cutoff, of 561 eV, are the defaults of the DFT code."]}, "run_times": {"this_property": ["r²SCAN single point (13 atoms, 360 k-points, spin-polarised): 24 s on 4 vCPUs (Intel Xeon).", "NumPy and SciPy, dipolar sum over the spin density: 8 s on 4 vCPUs (Intel Xeon).", "r²SCAN single point with force-theorem magnetic anisotropy, continued from the converged state (13 atoms, 360 k-points, 2,880-point k-mesh for the non-self-consistent bands, spin-polarised): 2.6 min on 4 vCPUs (Intel Xeon).", "Together these used 13 vCPU-minutes."]}}